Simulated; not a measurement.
{"formula": "Sr2CdCl6", "space_group": "P2_1/c", "property": "relaxed structure and formation energy", "method": {"name": "r²SCAN+rVV10", "program": "dft"}, "notes": ["The hull is built from a list of measured and predicted phases of these elements, in the same method. Most of those were relaxed by a learned potential and then loosely by DFT, which in a few left the potential's cell as it was.", "A label such as Cl1 counts that element's sites, in the structure's order.", "The formation energy is relative to fcc Sr (ferromagnetic in r²SCAN+rVV10, unlike the real metal; the moments lower that metal by about 8 meV per Sr atom), hcp Cd and Cl₂ molecules.", "Our list of phases has no other structure of this formula, so none was compared.", "The gap of a halide in r²SCAN+rVV10 is typically 25 to 35% too narrow, by our tests."], "structure": {"cell": {"a": 6.498, "b": 7.645, "c": 11.239, "beta": 123.82}, "sites": [["Sr", "4e", 0.2861, 0.1114, 0.7454], ["Cd", "2a", 0, 0, 0], ["Cl", "4e", 0.1359, 0.0353, 0.2608], ["Cl", "4e", 0.2181, 0.6896, 0.0585], ["Cl", "4e", 0.3965, 0.17, 0.0608]], "relaxed_in": "r²SCAN+rVV10", "before_relaxation": {"source": "a calculated one from the Alexandria database", "space_group": "P2_1/c", "cell": {"a": 6.918, "b": 7.421, "c": 11.596, "beta": 119.73}, "sites": [["Sr", "4e", 0.317, 0.0997, 0.7689], ["Cd", "2a", 0, 0, 0], ["Cl", "4e", 0.0807, 0.0603, 0.2398], ["Cl", "4e", 0.2585, 0.6969, 0.085], ["Cl", "4e", 0.3672, 0.1818, 0.0556]]}}, "values": {"formation_energy_eV_per_atom": -2.415, "energy_above_hull_meV_per_atom": 16, "cohesive_energy_eV_per_atom": 3.87, "band_gap_eV": 4.96, "gap_is_direct": true, "least_direct_gap_eV": 4.96, "density_g_per_cm3": 3.58, "volume_Å3_per_atom": 25.77, "magnetic_order": "none", "dimensions_of_bonding": 3, "is_polar": false, "nearest_neighbours_Å": {"Cd–Cl": 2.56, "Sr–Cl": 2.91}, "neighbours": {"Sr": "8 Cl at 2.91 to 3.23 Å", "Cd": "6 Cl (2 at 2.56, 2 at 2.61 and 2 at 2.65 Å) [CdCl₆ octahedron, angles 86 to 94°]", "Cl1": "1 Cd at 2.56 Å and 2 Sr at 2.91 and 2.93 Å", "Cl2": "1 Cd at 2.65 Å and 3 Sr (1 at 2.98, 1 at 3.11 and 1 at 3.21 Å)", "Cl3": "1 Cd at 2.61 Å and 3 Sr (1 at 2.94, 1 at 3.04 and 1 at 3.23 Å)"}, "shortest_distances_of_other_pairs_Å": {"Sr–Cd": 3.77}, "lowest_mixture_of_other_formulas": [{"formula": "SrCl2", "space_group": "Pnma", "share_of_atoms": 0.667, "formation_energy_eV_per_atom": -2.932, "structure_is_by_analogy": true}, {"formula": "CdCl2", "space_group": "R-3m", "share_of_atoms": 0.333, "formation_energy_eV_per_atom": -1.429, "structure_is_from": "the Materials Project"}], "energy_above_that_mixture_meV_per_atom": 16}, "notes_on_the_results": {"notes": ["DFT reaches this structure both by itself and after a learned potential has taken the relaxation's first steps. No distortion of lower symmetry was looked for, except any that an order of spins or orbitals brings, so the crystal may be unstable against one.", "Through its 8 Cl, Sr shares a face with 1 Cd, edges with 4 Sr and 2 Cd, and corners with 6 Sr and 1 Cd. Through its 6 Cl, Cd shares faces with 2 Sr, edges with 4 Sr, and corners with 2 Sr.", "The SrCl₂ in the mixture lies 9 meV per atom below a measured form, which is in space group Fm-3m (COD 1541509).", "No moments survive from a start with parallel spins.", "The band gap is direct, at Γ."], "on_the_method": {"known_error": "On compounds with a large volume per atom in our tests, it missed measured formation enthalpies by 0.06 eV per atom and volumes by 1.7% on average. Its competing phases and elements may have used any of our builds. Put on one zero, their energies agreed within 0.13 meV per atom in nine of ten, but about one magnetic run in fifty ended in another state."}}, "run_times": {"relaxation_and_ground_state": ["The learned potential PET-MAD, first guess at the structure, which DFT may not use (18 atoms): 10 s on 4 vCPUs (AMD EPYC).", "r²SCAN+rVV10 single point, 3 runs (18 atoms): from 8 s (24 k-points, spin-polarised) to 14 s (90 k-points) on 16 vCPUs (Intel Xeon), summing to 35 s.", "r²SCAN+rVV10 relaxation, 3 runs (18 atoms): from 7 s (12 k-points, 2 steps) to 14 s (24 k-points, 5 steps) on 16 vCPUs (Intel Xeon), summing to 30 s.", "r²SCAN+rVV10 single point with band energies, 2 runs (18 atoms, 24 k-points): 11 s (bands at 35 k-points) and 15 s (bands at 73 k-points) on 16 vCPUs (Intel Xeon).", "Together these used 25 vCPU-minutes."]}}